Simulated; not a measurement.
{"formula": "CsNaFeO3", "space_group": "Cmcm", "property": "orbital make-up of the electronic states", "method": {"name": "r²SCAN+U (U = 2.5 eV on Fe), with Löwdin's projections of the states", "program": "our DFT code", "known_error": "In our tests on eleven compounds of Cr to Ni, VASP's U, which acts on other orbitals than our DFT code's, gave the d states 1 to 9 points more of the valence edge, in one made the lowest empty state another band's, and moved the d states' centre up by up to 0.4 eV and the anion's p down by up to 0.6 in the five where those were compared, while another choice of orbitals often changes a share by 10 to 60% of itself."}, "notes": ["Our DFT code projects the states on free atoms' orbitals, made orthogonal by Löwdin's method, and our own script averages over energy, so counts and shares are approximate.", "A shell's centre is the mean energy of the middle 80% of its filled states, over all its element's atoms, and its marks are the means around their 10% and 90% points. Its count includes its share of the bonds, so a formally empty shell has one too.", "What a shell has below the lowest energy that is counted, as in the 2s bands of N, O and F, is left out, so its count can be short.", "Energies are from the valence-band top, and states are counted down to −12 eV, or −17 for Cs 5p. A shell may have gaps between its marks, so its centre is a mean and needn't be a level. Weight in a distant band can pull a mark far out, and the centre too.", "The U lowers the filled states of the shell that it acts on and raises the empty ones, so these figures depend on its size.", "The shares of the highest filled and the lowest empty state are means over any states that are degenerate with them. Those within 0.3 eV can differ, since a flatter band nearby can outweigh that state.", "The rest of the states lies in shells that aren't named, such as most elements' outer s, or in no orbital, as between the atoms. Most metals' empty p shells aren't projected on, so their neighbours' counts and shares take in part of that weight.", "The empty d shell of Cs isn't projected on, so the other atoms' shares take in part of that weight.", "These states are calculated without spin–orbit coupling, which would split Cs 5p.", "The remaining notes are on the crystal's structure and ground state.", "In our tests on oxides, the gap in r²SCAN with a U missed measured ones by 0.5 eV on average, and was about as often too wide as too narrow.", "r²SCAN+U can choose the wrong magnetic order, or give one to a crystal that really has none."], "caution": "The crystal's structure or ground state is in some doubt; see the notes after the results.", "values": {"filled_shells": {"Cs 5p": {"electrons_per_atom": 5.9, "centre_eV": -7.32, "lower_mark_eV": -7.8, "upper_mark_eV": -5.9}, "Fe 3d": {"electrons_per_atom": 5.7, "centre_eV": -5.11, "lower_mark_eV": -6.9, "upper_mark_eV": -1.4}, "O 2p": {"electrons_per_atom": 5.1, "centre_eV": -2.48, "lower_mark_eV": -5.3, "upper_mark_eV": -0.5}}, "shares_within_0.3_eV_of_the_valence_band_top_percent": {"O 2p": 80, "Fe 3d": 15, "the rest": 6}, "shares_within_0.3_eV_of_the_conduction_band_bottom_percent": {"O 2p": 63, "Fe 3d": 31, "the rest": 6}, "shares_of_the_highest_filled_state_percent": {"O 2p": 79, "Fe 3d": 17, "the rest": 4}, "shares_of_the_lowest_empty_state_percent": {"O 2p": 62, "Fe 3d": 31, "the rest": 6}}, "structure": {"cell": {"a": 5.913, "b": 11.185, "c": 5.54}, "sites": [["Cs", "4c", 0, 0.2339, 0.25], ["Na", "4c", 0, 0.9167, 0.25], ["Fe", "4c", 0, 0.542, 0.25], ["O", "4c", 0, 0.7042, 0.25], ["O", "8e", 0.2919, 0, 0]], "relaxed_in": "r²SCAN+U (U = 2.5 eV on Fe)", "starting_structure": "a calculated one from the Alexandria database"}, "ground_state": {"method": "r²SCAN+U", "program": "our DFT code", "energy_above_hull_meV_per_atom": 59, "magnetic_order": "antiferromagnetic"}, "notes_on_the_results": {"notes": ["The highest energy at which Cs 5p holds most of the states is −6.59 eV, and the next band begins 0.35 eV above that.", "The remaining notes are on the crystal's structure and ground state.", "Against the structure on which the magnetic orders were first compared, the lowest one's relaxation strains the crystal by up to 1.1% and shifts atoms by up to 0.05 Å.", "The electrons with a U may settle in several states, and this is the lowest that a search found in this cell."]}, "run_times": {"this_property": ["Our DFT code, r²SCAN+U single point with density of states (24 atoms, 90 k-points, 540-point k-mesh for the density of states, spin-polarised): 3.6 min on 16 vCPUs (Intel Xeon)."]}}